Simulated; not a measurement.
{"formula": "Ba5Ga2Al3Pb", "space_group": "P-6m2", "property": "optical response and colour of a metal", "method": {"name": "r²SCAN", "program": "dft", "known_error": "In our tests on 21 metals, its reflectance near 633 nm missed the measured one by 4 percentage points in the median, but by 19 to 28 in copper, TiN and AuAl₂, and in an earlier test by 38 in VN."}, "notes": ["The spectrum is that of independent particles, without local fields or spin–orbit coupling. The free electrons' damping isn't calculated, but taken as 0.1 eV. The transitions between bands are smeared by 0.1 eV, and their lifetimes, which would smooth peaks and dips, are left out.", "A reflectance is a flat surface's at normal incidence, and the colour is that of its mirror reflection in daylight. They and ε are means over polarisations. The film is free-standing and has that mean ε, and the sunlight is AM1.5G. The sphere is far smaller than the wavelength, and a value for a range is a mean over photon energy. The dip is the lowest clear local minimum from 390 to 750 nm, and its place is only rough.", "The lowest plasmon is taken as the first energy at which ε₁ rises through zero with an ε₂ under 2, or under 5 if that zero is sharp. The strongest peak of energy loss can lie far higher. Over 8 eV ε₁ often grazes zero, so the plasmon can be many eV wide, and another zero could have counted. Its energy hasn't been tested against measurement."], "structure": {"cell": {"a": 6.001, "c": 11.22}, "sites": [["Ba", "1a", 0, 0, 0], ["Ba", "2h", "1/3", "2/3", 0.3271], ["Ba", "2i", "2/3", "1/3", 0.2033], ["Ga", "2g", 0, 0, 0.323], ["Al", "3k", 0.8257, 0.1743, 0.5], ["Pb", "1c", "1/3", "2/3", 0]], "relaxed_in": "r²SCAN", "starting_structure": "a calculated one from the Open Quantum Materials Database"}, "values": {"unscreened_plasma_energy_of_free_electrons_eV": 2.16, "least_unscreened_plasma_energy_over_polarisations_eV": 1.71, "polarisation_of_plasmon_and_onset": "across c", "lowest_plasmon_eV": 9.77, "interband_onset_eV": null, "reflectance_percent": {"450 nm": 47, "550 nm": 51, "633 nm": 52, "650 nm": 53}, "permittivity_at_633_nm": {"ε1": 2.3, "ε2": 20}, "dip_in_reflectance": {"wavelength_nm": 500, "reflectance_percent": 46}, "interband_ε2": {"0.5 eV": 18, "0.75 eV": 14, "1 eV": 24, "1.25 eV": 27, "1.5 eV": 20, "2 eV": 19, "3 eV": 16, "5 eV": 4.4}, "colour_CIELAB": {"L*": 76, "a*": 2, "b*": 2, "C*": 3}, "sunlight_absorbed_by_an_opaque_piece_percent": 49, "daylight_through_a_10_nm_film_percent": 26, "width_of_hyperbolic_range_eV": 0.0, "absorption_of_a_small_sphere_in_water_um2_per_um3": {"400 to 700 nm": 14, "700 to 1350 nm": 4.5}, "mean_interband_ε2_from_800_to_2500_nm": 21}, "ground_state": {"method": "r²SCAN", "program": "dft", "energy_above_hull_meV_per_atom": 0, "magnetic_order": "none"}, "notes_on_the_results": {"notes": ["The free electrons' plasma energy is 2.16 eV (2.4 across c and 1.7 along c). The plasmon is given for light polarised across c, where the crystal conducts best. That polarisation's ε₁ first rises through zero at 0.36 eV, but with an ε₂ of 24 that is too damped to count as a plasmon. The lowest zero that is sharp, or has little loss, is the plasmon at 9.77 eV.", "Up to 8 eV, the mean ε₂ of the transitions between bands has a local peak of 27 at 1.2 eV. For light polarised across c, the ε₂ of the transitions between bands is already over 1 at 0.3 eV, the lowest energy that is looked at, so no onset is given. A clear window, in which it stays under 1 just above the plasmon, is looked for only where the plasmon lies under 5 eV.", "At 633 nm, depending on the polarisation, it reflects 54% across c and 48% along c, a contrast of 6 points.", "The absorption of a small sphere of it in water has no strong, clear peak between 0.5 and 5 eV, but rises to 121 μm² per μm³ by 5 eV. The sphere's plasmon needs ε₁ near −3.5 and a small ε₂.", "From 2.09 eV to 2.36 eV, ε₁ is negative for one polarisation and positive for another, and that is the widest of several such stretches. But to count as hyperbolic it has to be larger in size than ε₂ in both, and no such range is 0.05 eV wide. Within that stretch it comes nearest at 2.24 eV, where ε is −1.3 + 16i across c and 2.8 + 17i along c."]}, "run_times": {"this_property": ["r²SCAN single point with independent-particle optics (11 atoms, 196 k-points, 169 bands, k·p interpolation between the k-points): 2.9 min on 4 vCPUs (Intel Xeon)."]}}